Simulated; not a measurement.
{"formula": "Li3(NH)(NH2)", "space_group": "Pm", "property": "spin–orbit splittings at the band edges", "method": {"name": "r²SCAN with spin–orbit coupling", "program": "dft", "known_error": "In our tests on 11 semiconductors with no atom heavier than tellurium, r²SCAN's split-off energies were typically 5% under the measured ones (in Carrier and Wei, arXiv:cond-mat/0403409), while its gaps are usually too narrow, and its spin splittings have had only one test against measurement (Sakano et al., arXiv:1205.3005)."}, "notes": ["The bands, and so the gap, were made self-consistent with spin–orbit coupling, with no atom moved.", "Coordinates of k are in the reciprocal axes of the conventional cell.", "The remaining notes are on the crystal's structure and ground state.", "The gap in r²SCAN is typically 20 to 30% too narrow, by our tests."], "values": {"r²SCAN_gap_without_the_coupling_eV": 2.42, "r²SCAN_gap_with_the_coupling_eV": 2.42, "valence_top_at": "zone-boundary point k = (0.5, 0, 0.5)", "conduction_bottom_at": "Γ", "valence_spin_splitting_meV": 0, "valence_spin_splitting_coefficient_α_eV_Å": "under 0.05", "conduction_spin_splitting_meV": 0, "conduction_spin_splitting_coefficient_α_eV_Å": "under 0.05"}, "structure": {"cell": {"a": 3.689, "b": 3.401, "c": 5.17, "beta": 89.65}, "sites": [["Li", "1a", 0, 0, 0], ["Li", "1a", 0.1625, 0, 0.5655], ["Li", "1b", 0.5069, 0.5, 0.9179], ["N", "1a", 0.4734, 0, 0.213], ["N", "1b", 0.0298, 0.5, 0.7685], ["H", "1b", 0.8618, 0.5, 0.6101], ["H", "2c", 0.5776, 0.2315, 0.3139]], "relaxed_in": "r²SCAN", "starting_structure": "a calculated one from the Materials Project"}, "ground_state": {"method": "r²SCAN", "program": "dft", "energy_above_hull_meV_per_atom": 22, "magnetic_order": "none"}, "notes_on_the_results": {"notes": ["Without the coupling, neither edge is a threefold level that lies clear of the other bands, so no split-off energy is given.", "Spins at the valence edge: the band's two branches lie within 1 meV of each other. Near the zone-boundary point k = (0.5, 0, 0.5) they have no splitting that is linear in k, or one with a coefficient under 0.05 eV Å.", "Spins at the conduction edge: the band's two branches lie within 1 meV of each other. Near Γ they have no splitting that is linear in k, or one with a coefficient under 0.05 eV Å."]}, "run_times": {"this_property": ["r²SCAN+SOC single point with band energies (8 atoms, 144 k-points, with a search for the band edges over many further k-points): 4 s on 16 vCPUs (AMD EPYC)."]}}